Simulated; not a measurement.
{"formula": "Ag2HfF7", "space_group": "C2/c", "property": "dielectric response", "method": {"name": "r²SCAN finite displacements for the vibrations and the Born charges, by forces and Berry phases, and HSE06 perturbation theory for the electronic permittivity, at 0 K, in its magnetic order", "program": "dft", "known_error": "In our tests of this method on magnetic insulators in which HSE06 gave a value, most of them with a U, the electronic permittivity was typically 5% from the measured one (12 crystals, whose mean errors reached 10%), and the static one typically 7% (15, many measured at room temperature, whose mean errors reached 21%), but no tested crystal had a moment on a 4d or 5d metal."}, "notes": ["Perturbation theory here doesn't take r²SCAN with spin, so the electronic permittivity is HSE06's, on the same structure.", "The indices and the reflectance, at normal incidence, hold well below the gap and above the vibrations, and the polarisability is by Clausius and Mossotti's relation. A single permittivity is a mean over directions, and the single index and the reflectance follow from the mean electronic permittivity. The principal indices are listed lowest first, and the birefringence is their spread.", "Tensors have x along a and y in the plane of a and b, and a Born tensor is that of the atom at its site's listed position, with a row for each direction of the field. An element's sites are numbered in the structure's order.", "The listed frequencies are harmonic, at Γ and transverse, with each degenerate set given once. Stability away from Γ wasn't calculated.", "The values leave out spin–orbit coupling.", "The remaining notes are on the crystal's structure and ground state.", "r²SCAN can choose the wrong magnetic order, or give one to a crystal that really has none."], "caution": "Some of these results are doubtful; see the notes after them.", "structure": {"cell": {"a": 11.885, "b": 6.285, "c": 7.378, "beta": 120.18}, "sites": [["Ag", "8f", 0.1643, -0.0049, 0.2274], ["Hf", "4e", 0, 0.5054, 0.25], ["F", "4e", 0, 0.884, 0.25], ["F", "8f", 0.0753, 0.3588, 0.054], ["F", "8f", 0.1214, 0.2628, 0.4203], ["F", "8f", 0.1837, 0.3696, 0.8267]], "relaxed_in": "r²SCAN", "starting_structure": "a calculated one from the Alexandria database"}, "values": {"static_permittivity": 15.1, "electronic_permittivity": 5.41, "ionic_permittivity": 9.67, "refractive_index": 2.33, "principal_refractive_indices": [1.656, 1.788, 3.209], "birefringence": 1.553, "reflectance_below_the_gap": 0.159, "electronic_polarisability_Å3_per_formula_unit": 16.9, "static_permittivity_tensor": [[20.7, 0, -1.4], [0, 9.39, 0], [-1.4, 0, 15.2]], "electronic_permittivity_tensor": [[10.2, 0, -0.61], [0, 3.2, 0], [-0.61, 0, 2.79]], "born_charges_e": [{"site": "Ag", "mean": 1.68, "tensor": [[1.4, -0.04, -0.12], [0.26, 2.05, 0.01], [-0.06, 0.03, 1.61]]}, {"site": "Hf", "mean": 5.05, "tensor": [[5.27, 0, -0.15], [0, 4.9, 0], [-0.25, 0, 4.98]]}, {"site": "F1", "mean": -0.08, "tensor": [[1.62, 0, 0.07], [0, -1.23, 0], [-0.13, 0, -0.64]]}, {"site": "F2", "mean": -1.32, "tensor": [[-1.18, -0.34, 0.57], [0.08, -1.08, 0.22], [0.34, 0.28, -1.71]]}, {"site": "F3", "mean": -1.2, "tensor": [[-0.69, -0.4, -0.06], [0.43, -1.63, 0.37], [-0.11, 0.46, -1.27]]}, {"site": "F4", "mean": -1.65, "tensor": [[-2.98, -0.85, -0.35], [0.13, -1.18, -0.04], [0.02, 0.03, -0.79]]}], "infrared_active_frequencies_cm-1": [55, 60, 78, 123, 126, 129, 151, 157, 182, 195, 197, 226, 237, 268, 276, 293, 299, 329, 344, 345, 359, 384, 390, 397, 402, 431, 539], "permittivity_that_each_adds": [0.01, 2.18, 1.19, 0.07, 0.01, 0.2, 0.33, 0.81, 0.34, 0.58, 0.58, 0.42, 0.22, 0.07, 0.19, 0.73, 0.01, 0.04, 0.17, 0.24, 0.82, 0.01, 0.18, 0.2, 0.04, 0.03, 0.01], "other_optical_frequencies_cm-1": [41, 51, 58, 72, 112, 128, 129, 143, 160, 166, 171, 194, 196, 221, 245, 265, 275, 297, 311, 326, 357, 359, 376, 391, 411, 427, 428, 439, 445, 515], "highest_polar_longitudinal_frequency_cm-1": 545}, "ground_state": {"method": "r²SCAN", "program": "dft", "energy_above_hull_meV_per_atom": 18, "magnetic_order": "ferromagnetic", "kind_of_order_is_decided_in_this_method": false}, "notes_on_the_results": {"notes": ["For one entry of the Born tensor of the site F1, r²SCAN gives 1.62 e and HSE06 gives 3.93 e. So large a difference is rare in our runs, and either calculation's Born charges may be far off, as may any figure that rests on them.", "Of the 9.67 that the ions add to the mean permittivity, 2.18 comes from the vibration at 60 cm⁻¹ (kinetic energy 58% Ag, 28% Hf and 14% F), 1.19 from that at 78 cm⁻¹ (50% F, 40% Ag and 11% Hf) and 0.82 from that at 359 cm⁻¹ (97% F). The polar vibrations' mean frequency, weighted by what each adds and taken over inverse squares, is 101 cm⁻¹.", "The lowest optical vibration's kinetic energy is 96% Ag, and the highest one's 100% F.", "Where the gap without exact exchange is narrow or closed, as it is here, HSE06's electronic permittivity can be far off.", "Whether it has a gap depends on its magnetic state, since it is a metal in at least one other that was tried.", "The structure's symmetry forbids piezoelectricity.", "For comparison, the crystal was relaxed again and calculated wholly in PBEsol, with a U of 5 eV on Ag. Its volume there is 1.0% larger. Its gap on the k-mesh is then 0.20 eV. That gives a mean electronic permittivity of 8.73 and a static one of 30.8, with the lowest vibration at 21 cm⁻¹. That relaxation, and any run in PBEsol with phonons or Berry phases, count in this record's times, but not in its values.", "The remaining notes are on the crystal's structure and ground state.", "The crystal's relaxation moved far from the starting structure.", "The magnetic order is undecided, since the lowest states are too close to rank with confidence.", "The gap depends on the order: in r²SCAN and on the same k-points, another state, with opposed spins and no net moment, has a gap that is 0.12 eV wider.", "Without a U, the gap in r²SCAN of a compound with moments on an open d shell can be several times too narrow."]}, "run_times": {"this_property": ["r²SCAN finite-difference Γ-point phonons with their ground state (20 atoms, 180 k-points, spin-polarised): 18 min on 16 vCPUs (AMD EPYC).", "r²SCAN single point with Berry-phase polarisation, 31 runs (20 atoms, 180 k-points, spin-polarised): 28 to 83 s each on 16 vCPUs, summing to 29 min.", "HSE06 single point (20 atoms, 36 k-points, spin-polarised): 43 s on 16 vCPUs (AMD EPYC).", "HSE06 DFPT permittivity and Born charges with their ground state (20 atoms, 36 k-points, further k-points of its own for the field's response, spin-polarised): 12 min on 32 vCPUs (AMD EPYC).", "PBEsol+U single point, 4 runs (20 atoms, spin-polarised): from 12 s (3×3×3 k-mesh, light settings) to 13 s (36 k-points) on 4 vCPUs (AMD EPYC), summing to 50 s.", "PBEsol+U single point, 2 runs (20 atoms, spin-polarised): 15 s (180 k-points) and 18 s (6×6×6 k-mesh) on 16 vCPUs (AMD EPYC).", "PBEsol+U search for the lowest filling of the orbitals, 2 runs (20 atoms, 16 k-points, spin-polarised, light settings): 12 to 13 s each on 4 vCPUs (AMD EPYC).", "PBEsol+U relaxation (20 atoms, 72 k-points, spin-polarised, 6 steps): 26 s on 16 vCPUs (AMD EPYC).", "PBEsol+U single point with band energies, 2 runs (20 atoms, 180 k-points, spin-polarised): 15 s (bands at 10 k-points) and 34 s (bands at 157 k-points) on 16 vCPUs (AMD EPYC).", "PBEsol+U DFPT Γ-point phonons, permittivity and Born charges with their ground state (20 atoms, 180 k-points, further k-points of its own for the field's response, spin-polarised): 8.0 min on 16 vCPUs (AMD EPYC).", "Together these used 22 vCPU-hours."]}}